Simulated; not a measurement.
{"formula": "CoSbSe", "space_group": "P2_13", "property": "orbital make-up of the electronic states", "method": {"name": "r²SCAN, with Löwdin's projections of the states", "program": "our DFT code", "known_error": "In our tests on 61 crystals, our DFT code and VASP agreed within 0.05 eV on a centre and 1 point on a share nine times in ten, but another choice of orbitals often changes a share by 10 to 60% of itself, and typically moves a centre by 0.1 eV, or by 0.3 for an early metal's d and 0.7 for a metal's p."}, "notes": ["Our DFT code projects the states on free atoms' orbitals, made orthogonal by Löwdin's method, and our own script averages over energy, so counts and shares are approximate.", "A shell's centre is the mean energy of the middle 80% of its filled states, over all its element's atoms, and its marks are the means around their 10% and 90% points. Its count includes its share of the bonds, so a formally empty shell has one too.", "Energies are from the valence-band top, and states are counted down to −12 eV, or −17 for Sb 5s, Sb 5p and Se 4p. A shell may have gaps between its marks, so its centre is a mean and needn't be a level. Weight in a distant band can pull a mark far out, and the centre too.", "The shares of the highest filled and the lowest empty state are means over any states that are degenerate with them. Those within 0.3 eV can differ, since a flatter band nearby can outweigh that state.", "The rest of the states lies in shells that aren't named, such as most elements' outer s, or in no orbital, as between the atoms. Most metals' empty p shells aren't projected on, so their neighbours' counts and shares take in part of that weight.", "These states are calculated without spin–orbit coupling, which would split Sb 5p and Se 4p."], "caution": "The crystal's structure or ground state is in some doubt; see the notes after the results.", "structure": {"cell": {"a": 6.006}, "sites": [["Co", "4a", 0.2583, 0.2583, 0.2583], ["Sb", "4a", 0.6218, 0.6218, 0.6218], ["Se", "4a", 0.8751, 0.8751, 0.8751]], "relaxed_in": "r²SCAN", "starting_structure": "a calculated one from the Alexandria database"}, "values": {"filled_shells": {"Co 3d": {"electrons_per_atom": 7.9, "centre_eV": -1.24, "lower_mark_eV": -3.2, "upper_mark_eV": -0.5}, "Sb 5s": {"electrons_per_atom": 1.7, "centre_eV": -8.93, "lower_mark_eV": -11.0, "upper_mark_eV": -4.1}, "Sb 5p": {"electrons_per_atom": 3.1, "centre_eV": -3.06, "lower_mark_eV": -7.8, "upper_mark_eV": -0.7}, "Se 4p": {"electrons_per_atom": 4.5, "centre_eV": -3.74, "lower_mark_eV": -6.7, "upper_mark_eV": -1.0}}, "shares_within_0.3_eV_of_the_valence_band_top_percent": {"Co 3d": 43, "Sb 5p": 25, "Se 4p": 25, "Sb 5s": 1, "the rest": 6}, "shares_within_0.3_eV_of_the_conduction_band_bottom_percent": {"Co 3d": 68, "Se 4p": 11, "Sb 5p": 10, "Sb 5s": 6, "the rest": 5}, "shares_of_the_highest_filled_state_percent": {"Se 4p": 32, "Sb 5p": 32, "Co 3d": 29, "the rest": 7}, "shares_of_the_lowest_empty_state_percent": {"Co 3d": 78, "Se 4p": 7, "Sb 5s": 6, "Sb 5p": 5, "the rest": 4}}, "ground_state": {"method": "r²SCAN", "program": "our DFT code", "energy_above_hull_meV_per_atom": 26, "magnetic_order": "none"}, "notes_on_the_results": {"notes": ["The remaining notes are on the crystal's structure and ground state.", "The crystal lies 26 meV per atom above another structure of this formula, one built by analogy with a form of CoSbS, in space group Pmn2_1.", "Without spin–orbit coupling, a narrow gap in r²SCAN of a compound of Sb, Te, Hg or Tl can be too wide as well as too narrow."]}, "run_times": {"this_property": ["Our DFT code, r²SCAN single point with density of states (12 atoms, 5×5×5 k-mesh, 9×9×9 k-mesh for the density of states): 16 s on 16 vCPUs (AMD EPYC)."]}}